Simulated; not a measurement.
{"subject": "A step of wet etching: the Al–O bond of [Al(OH)₃–OSi(OH)₃]⁻, attacked in water by F⁻, with 3 further water molecules", "context": "The cluster is a free molecule that stands for one site of a silicate of Al, with no lattice to hold it. A metal starts with at most four neighbours here, fewer than it has in many solids, and so may react far more easily than its film. Its levels include its uptake of water, which is taken to be fast, so they aren't like for like with a nonmetal's. It can take up only the case's own few waters, which it shares with any second metal, so it may still have too few. The etchant is met in ammonium fluoride and buffered HF. Clusters and etchants are crossed systematically, so this needn't be a workable etch, and one step's rate isn't a film's etch rate.", "cluster_smiles": "O[Si](O)(O)[O:2][Al-:1]([OH])([OH])[OH]", "etchant_smiles": "[F-:3]", "numbered_atoms": "1 is the centre, 2 leaves it, and 3 or an atom like it attacks. Protons on N, O, S and halogens are free to move, so the names are of the starting forms.", "total_charge": -2, "method": {"search": "A learned potential (OrbMol-v2), with a correction for the solvent that we fitted to DFT, searched at random for the complexes, intermediates and saddles, with protons passing directly or by way of the other molecules. It kept only paths on which the named etchant breaks the named bond, though a water may bind the centre too, and which leave the cluster's other bonds whole. So an attack by another of the molecules, on another bond or on a capping group may be faster. It also left out structures with a further bridge to a metal, which can be much lower. Most of that search ran on a quicker network that we taught to copy the potential, which then refined the lowest. A second search tried more of the waters on each metal, and other ways of sharing them and their protons, at the minima and saddles of the likelier paths, and a third did so again at those that then seemed to decide the barrier. DFT converged those that seemed clearly lower, and ωB97M-V chose among them. B3LYP-D4 binds each of a metal's ligands about 10 kJ/mol more weakly than ωB97M-V. That, and its liking for H₃O⁺, were then allowed for in choosing those forms, the paths and the side wells. All structures are closed shells, so no path by way of radicals, or of the solid's own electrons and holes, was searched.", "structures_and_vibrations": "B3LYP-D4 in PySCF, in a C-PCM continuum of water with SMD's radii (but at least 2 Å for metals), then converged the lowest candidates, followed each saddle downhill to both its ends by relaxations in short steps, and gave the vibrations, by differences of its forces. Its basis is def2-SVP on H to F, and def2-TZVP on heavier atoms without the main groups' f functions, with diffuse functions on N, chalcogens and halogens. Every structure, vibration and energy here is from DFT or beyond. ", "energies": "Final energies are single points by PySCF, in the def2-TZVPD basis with density fitting, in SMD's continuum of water at 25 °C, with SMD18's radii for Br and I and at least 2 Å for each metal. Elements past Kr have def2's scalar-relativistic core potentials, and there is no other relativity, no spin–orbit coupling and no counterpoise correction. The second continuum is C-PCM, with 1.2 times the van der Waals radii (1.32 Å for H, and at least 2.4 Å for metals) and no surface tensions. The values in a vacuum are on the same structures. There most ions with two or more negative charges don't bind their last electrons, which only the basis holds in. CCSD(T) is a composite estimate of its basis limit in a vacuum, with ωB97M-V's solvation energy added: Hartree–Fock in quadruple zeta, MP2's correlation extrapolated from triple and quadruple zeta (both by PySCF), and Psi4's DLPNO-CCSD(T) less its local MP2 in triple zeta, with its normal cut-offs, but for a tight one on pairs and looser ones on triples. The bases are jun-cc-pV(n+d)Z for H, B to F and Al to Cl, cc-pwCVnZ for the d block, and aug-cc-pwCVnZ less its highest diffuse shell for the heavier p block, with core potentials from Cu on. The d block's outer cores and the heavier p block's d shells are correlated, and other cores are frozen. On 14 small reactions of ours, the local approximation was 0.014 eV (0.6% of their mean size) from canonical CCSD(T) on average, and at most 0.04 eV (3%), and bound every complex a little too weakly.", "charges_and_bond_orders": "Charges, Wiberg's bond orders (both in intrinsic atomic orbitals) and frontier levels are ωB97M-V's in SMD. Atoms are numbered by their lines in that point's own structure, and angles are in degrees.", "free_energies": "A free energy adds to each method's energy the zero-point and thermal terms of a rigid rotor and harmonic oscillator, with Grimme's free-rotor entropy for soft modes, at 1 mol/L. Each state is the lowest arrangement that was found for it, with no symmetry number or entropy of conformers, so values are for one bond. Changes of conformer and of hydrogen bonds, the moves of protons away from an intermediate's centre or within the reactants' and products' complexes, and a metal's uptake of water are all taken to be fast.", "barriers_and_rates": "The barrier is the largest rise in free energy along the path, from the separate reactants, their complex, or any intermediate that is reached before that rise's top. B3LYP-D4, with estimated thermal terms, judges which minima off the path are so reached. But where such a minimum seemed deep enough to raise the barrier, and its way in lay within about 30 kJ/mol of that top, ωB97M-V at 25 °C settles it for all methods. Every method's barrier is along the path that is lowest by ωB97M-V, which needn't be its own lowest. Rates are Eyring's, with no tunnelling or recrossing. The continuum is that of pure water at 25 °C at every temperature, which is a rough stand-in for a hot or concentrated bath, and its own entropy is counted in the energy. Bringing molecules together costs a gas's entropy here, so a barrier from the separate reactants probably grows too fast with temperature, by roughly 15 kJ/mol in 100 K, and these rates give no reliable activation energy."}, "known_errors": "These calculations missed their check against measurements, in every method. On 31 measured rates of molecules in water, ωB97M-V's barriers are 13 kJ/mol (17%) off on average, which is over a hundredfold in rate. It orders 49 of 53 clearly different pairs of molecules' rates rightly, but its differences are about as far off as the measured ones are large. Against 19 etch rates of Si, Ge and their compounds, each taken as one site's barrier, it's 27 kJ/mol (30%) off, and orders only 16 of 21 clear pairs rightly, so it doesn't predict selectivities. Its 22 activation energies are 30 kJ/mol (51%) too low on average. No molecule tested an oxidation, fluoride's attack on Si, or any bond of Si or Ge but Si–O, and nothing tested HfO₂, ZrO₂, a low-k film or any III–V compound but AlN. For metals, ωB97M-V's barriers are 15 kJ/mol (29%) too low on average for eight exchanges on dissolved Al and Ga. Against nine etch rates of metals' oxides they are 44 (54%) too low, and order only 8 of 14 clear pairs rightly. In our own tests, three new searches in place of the one, with an earlier and less thorough way of following them up, moved 102 barriers by 4 kJ/mol (6%) on average, 13 of them by over 10, and by at most 26. Converging and vibrating the structures again in a triple-zeta basis on every atom moved 21 smaller cases' barriers by 1.2 kJ/mol (1.4%) on average, and by at most 4. The forces leave out the grid's response. Adding it, on a finer grid, moved 34 structures' free energies by 0.3 kJ/mol on average (0.4% of a typical barrier), and by at most 3.", "separate_reactants": {"about": "The zero of every level is the cluster alone at 1 mol/L, and the etchant together with its waters at 1 mol/L, each in the continuum. Its metal has taken up no more water there, so the other levels include any that it then binds.", "cluster": {"centre": "Al2", "centre's_charge": 1.51, "centre's_neighbours": [{"atoms": "Al2–O5", "group": "O(Si), which leaves", "length_ang": 1.773, "bond_order": 0.53, "charge": -1.09, "hydrogen_bonds_accepted": 0}, {"atoms": "Al2–O1", "group": "OH", "length_ang": 1.759, "bond_order": 0.62, "charge": -1.0, "hydrogen_bonds_accepted": 0, "angle_from_the_leaving_atom": 112}, {"atoms": "Al2–O3", "group": "OH", "length_ang": 1.759, "bond_order": 0.62, "charge": -1.0, "hydrogen_bonds_accepted": 0, "angle_from_the_leaving_atom": 113}, {"atoms": "Al2–O4", "group": "OH", "length_ang": 1.779, "bond_order": 0.57, "charge": -0.96, "hydrogen_bonds_accepted": 1, "angle_from_the_leaving_atom": 101}], "highest_filled_eV": -10.406, "lowest_empty_eV": 0.567}, "etchant_with_its_waters": {"molecules": "F⁻ + 3 H₂O", "highest_filled_eV": -11.043, "imaginary_modes_counted_as_real_per_cm": ["44i"]}}, "mechanism": "binding first: the metal takes a new group, beside its waters or in place of one, and the bond breaks afterwards", "lowest_path_found": [{"point": "the reactants' complex", "molecules": "AlSiH₆O₇⁻ + F⁻ + 3 H₂O", "free_energy_at_25_C_kJ_per_mol": {"ωB97M-V": 19.3, "PBE0-D3(BJ)": 16.4, "r²SCAN-D4": 8.2, "LC-ωPBE-D3(BJ)": 25.0, "ωB97M-V in C-PCM": 12.0}, "energy_without_thermal_terms_by_ωB97M-V_kJ_per_mol": -68.7, "centre": "Al6", "centre's_charge": 1.5, "centre's_neighbours": [{"atoms": "Al6–O5", "group": "O(Si), which leaves", "length_ang": 1.748, "bond_order": 0.56, "charge": -1.08, "hydrogen_bonds_accepted": 0}, {"atoms": "Al6–O7", "group": "OH", "length_ang": 1.772, "bond_order": 0.57, "charge": -0.95, "hydrogen_bonds_accepted": 1, "angle_from_the_leaving_atom": 106}, {"atoms": "Al6–O8", "group": "OH", "length_ang": 1.76, "bond_order": 0.63, "charge": -1.0, "hydrogen_bonds_accepted": 0, "angle_from_the_leaving_atom": 113}, {"atoms": "Al6–O9", "group": "OH", "length_ang": 1.78, "bond_order": 0.55, "charge": -0.93, "hydrogen_bonds_accepted": 2, "angle_from_the_leaving_atom": 104}]}, {"point": "saddle 1", "what": "Between the two ends of its descents, Al6–F10 forms.", "unstable_mode_per_cm": "132i", "that_mode_mostly_changes": ["Al6–F10"], "free_energy_at_25_C_kJ_per_mol": {"ωB97M-V": 37.9, "PBE0-D3(BJ)": 39.2, "r²SCAN-D4": 27.6, "LC-ωPBE-D3(BJ)": 44.9, "ωB97M-V in C-PCM": 38.2}, "energy_without_thermal_terms_by_ωB97M-V_kJ_per_mol": -45.5, "centre": "Al6", "centre's_charge": 1.45, "centre's_neighbours": [{"atoms": "Al6–O5", "group": "O(Si), which leaves", "length_ang": 1.776, "bond_order": 0.54, "charge": -1.08, "hydrogen_bonds_accepted": 0}, {"atoms": "Al6–O7", "group": "OH", "length_ang": 1.817, "bond_order": 0.51, "charge": -0.95, "hydrogen_bonds_accepted": 1, "angle_from_the_leaving_atom": 98}, {"atoms": "Al6–O8", "group": "OH", "length_ang": 1.793, "bond_order": 0.55, "charge": -0.96, "hydrogen_bonds_accepted": 1, "angle_from_the_leaving_atom": 114}, {"atoms": "Al6–O9", "group": "OH", "length_ang": 1.775, "bond_order": 0.61, "charge": -1.0, "hydrogen_bonds_accepted": 0, "angle_from_the_leaving_atom": 119}, {"atoms": "Al6–F10", "group": "F", "length_ang": 2.386, "bond_order": 0.19, "charge": -0.67, "hydrogen_bonds_accepted": 2, "angle_from_the_leaving_atom": 85}]}, {"point": "intermediate 1", "what": "an intermediate with the bond whole, and a new group other than water on the metal", "molecules": "AlSiH₄O₆F²⁻ + 4 H₂O", "free_energy_at_25_C_kJ_per_mol": {"ωB97M-V": 24.6, "PBE0-D3(BJ)": 19.3, "r²SCAN-D4": 10.8, "LC-ωPBE-D3(BJ)": 33.5, "ωB97M-V in C-PCM": 17.8}, "energy_without_thermal_terms_by_ωB97M-V_kJ_per_mol": -68.1, "centre": "Al6", "centre's_charge": 1.53, "centre's_neighbours": [{"atoms": "Al6–O5", "group": "O(Si), which leaves", "length_ang": 1.743, "bond_order": 0.59, "charge": -1.09, "hydrogen_bonds_accepted": 0}, {"atoms": "Al6–O7", "group": "OH", "length_ang": 1.767, "bond_order": 0.58, "charge": -0.96, "hydrogen_bonds_accepted": 1, "angle_from_the_leaving_atom": 113}, {"atoms": "Al6–O9", "group": "OH", "length_ang": 1.768, "bond_order": 0.58, "charge": -0.97, "hydrogen_bonds_accepted": 1, "angle_from_the_leaving_atom": 106}, {"atoms": "Al6–F10", "group": "F", "length_ang": 1.72, "bond_order": 0.54, "charge": -0.67, "hydrogen_bonds_accepted": 0, "angle_from_the_leaving_atom": 108}]}, {"point": "saddle 2", "what": "Between the two ends of its descents, Al6–O5 breaks.", "unstable_mode_per_cm": "109i", "that_mode_mostly_changes": ["O5–Al6"], "free_energy_at_25_C_kJ_per_mol": {"ωB97M-V": 51.1, "PBE0-D3(BJ)": 52.2, "r²SCAN-D4": 41.8, "LC-ωPBE-D3(BJ)": 58.0, "ωB97M-V in C-PCM": 47.6}, "energy_without_thermal_terms_by_ωB97M-V_kJ_per_mol": -29.7, "centre": "Al6", "centre's_charge": 1.5, "centre's_neighbours": [{"atoms": "Al6–O5", "group": "O(Si), which leaves", "length_ang": 2.715, "bond_order": 0.12, "charge": -1.04, "hydrogen_bonds_accepted": 2}, {"atoms": "Al6–O7", "group": "OH", "length_ang": 1.781, "bond_order": 0.56, "charge": -0.95, "hydrogen_bonds_accepted": 1, "angle_from_the_leaving_atom": 79}, {"atoms": "Al6–O8", "group": "OH", "length_ang": 1.758, "bond_order": 0.62, "charge": -1.0, "hydrogen_bonds_accepted": 0, "angle_from_the_leaving_atom": 76}, {"atoms": "Al6–O9", "group": "OH", "length_ang": 1.79, "bond_order": 0.53, "charge": -0.92, "hydrogen_bonds_accepted": 2, "angle_from_the_leaving_atom": 80}, {"atoms": "Al6–F10", "group": "F", "length_ang": 1.745, "bond_order": 0.51, "charge": -0.69, "hydrogen_bonds_accepted": 0, "angle_from_the_leaving_atom": 177}]}, {"point": "the products' complex", "molecules": "SiH₃O₄⁻ + AlH₃O₃F⁻ + 3 H₂O", "free_energy_at_25_C_kJ_per_mol": {"ωB97M-V": 37.4, "PBE0-D3(BJ)": 31.1, "r²SCAN-D4": 23.8, "LC-ωPBE-D3(BJ)": 45.5, "ωB97M-V in C-PCM": 32.7}, "energy_without_thermal_terms_by_ωB97M-V_kJ_per_mol": -48.1, "centre": "Al6", "centre's_charge": 1.56, "centre's_neighbours": [{"atoms": "Al6–O5", "group": "O(Si), which leaves", "length_ang": 4.48, "bond_order": 0, "charge": -1.11, "hydrogen_bonds_accepted": 2}, {"atoms": "Al6–O7", "group": "OH", "length_ang": 1.762, "bond_order": 0.58, "charge": -0.95, "hydrogen_bonds_accepted": 1}, {"atoms": "Al6–O8", "group": "OH", "length_ang": 1.766, "bond_order": 0.56, "charge": -0.93, "hydrogen_bonds_accepted": 2}, {"atoms": "Al6–O9", "group": "OH", "length_ang": 1.76, "bond_order": 0.59, "charge": -0.95, "hydrogen_bonds_accepted": 1}, {"atoms": "Al6–F10", "group": "F", "length_ang": 1.721, "bond_order": 0.54, "charge": -0.67, "hydrogen_bonds_accepted": 0}], "imaginary_modes_counted_as_real_per_cm": ["8i"]}], "barrier": {"at_25_C_kJ_per_mol": {"ωB97M-V": 51.1, "PBE0-D3(BJ)": 52.2, "r²SCAN-D4": 41.8, "LC-ωPBE-D3(BJ)": 58.0, "ωB97M-V in C-PCM": 47.6}, "range_over_the_methods_kJ_per_mol": 16.2, "that_range_as_percent_of_ωB97M-V's_barrier": 32, "by_ωB97M-V_it_runs": "from the separate reactants to saddle 2", "its_parts_by_ωB97M-V_kJ_per_mol": {"energy_in_a_vacuum": 176.9, "the_continuum": -206.6, "zero_point_energy": 15.5, "thermal_enthalpy": -6.5, "minus_T_times_entropy": 71.8}, "the_same_rise_by_the_structures'_B3LYP-D4_kJ_per_mol": 49.5}, "rates": [{"celsius": 25, "barrier_by_ωB97M-V_kJ_per_mol": 51.1, "log10_of_the_rate_per_second_with_1_mol_per_L_of_etchant": {"ωB97M-V": 3.8, "PBE0-D3(BJ)": 3.7, "r²SCAN-D4": 5.5, "LC-ωPBE-D3(BJ)": 2.6, "ωB97M-V in C-PCM": 4.5}}, {"celsius": 80, "barrier_by_ωB97M-V_kJ_per_mol": 63.9, "log10_of_the_rate_per_second_with_1_mol_per_L_of_etchant": {"ωB97M-V": 3.4, "PBE0-D3(BJ)": 3.3, "r²SCAN-D4": 4.8, "LC-ωPBE-D3(BJ)": 2.4, "ωB97M-V in C-PCM": 3.9}}], "net_reaction": {"about": "That bond's reaction with the neutral reagent, between separate molecules in the continuum with no explicit water, each at 1 mol/L but for water, which is pure. Against eight measured equilibria, ωB97M-V's net reactions are 28 kJ/mol (109%) too favourable for the four in which HF replaces a borate's OH, and 6 (47%) off on average for the rest. Against the NBS tables (Wagman et al., J. Phys. Chem. Ref. Data 11, Suppl. 2, 1982), ωB97M-V in SMD hydrates a lone HF 14 kJ/mol (43%) too weakly, and a water 4 kJ/mol (16%) too strongly, which by itself makes the side with HF too high.", "smiles": "F + [OH][Al-]([OH])([OH])[O][Si](O)(O)O >> O[Si](O)(O)O + [OH][Al-]([OH])([OH])[F]", "free_energy_at_25_C_kJ_per_mol": {"ωB97M-V": -41.4, "PBE0-D3(BJ)": -39.5, "r²SCAN-D4": -41.3, "LC-ωPBE-D3(BJ)": -41.2, "CCSD(T)": -41.3, "ωB97M-V in C-PCM": -36.6}, "energy_without_thermal_terms_by_ωB97M-V_kJ_per_mol": -28.7}, "other_saddles_or_held_points": {"about": "These are the structures' own B3LYP-D4 energies, with no thermal terms, above the reactants' complex. None is on the paths above.", "list": [{"between": ["the products' complex", "an intermediate with the bond whole, and a new group other than water on the metal"], "is_a_saddle": true, "energy_kJ_per_mol": 45.7, "changing_bonds_ang": ["O–Al 2.42"]}, {"between": ["intermediate 1", "an intermediate with the bond whole, and a new group other than water on the metal"], "is_a_saddle": true, "energy_kJ_per_mol": 72.3, "changing_bonds_ang": ["O–H 1.03", "O–H 1.05", "O–H 1.47", "O–H 1.17", "O–H 1.26", "O–H 1.54"]}]}, "starts_in_the_search": 10729, "doubts": ["With a charge of -2, the continuum's errors are likely to be much larger than usual."], "series": ["[M(OH)₃–OSi(OH)₃]⁻, in which what changes is the element M", "[Al(OH)₃–OSi(OH)₃]⁻ with each etchant"], "structures_ang": {"the separate cluster": ["O 1.105 -1.327 -2.375", "Al 0.993 -0.065 -1.155", "O 2.656 0.481 -0.985", "O -0.158 1.234 -1.548", "O 0.311 -0.672 0.365", "Si -0.845 -0.169 1.360", "O -0.302 0.356 2.824", "O -1.900 -1.383 1.733", "O -1.627 1.117 0.699", "H 0.286 -1.773 -2.626", "H 2.823 1.187 -0.347", "H 0.060 1.892 -2.220", "H 0.039 -0.305 3.444", "H -2.213 -1.940 1.004", "H -1.228 1.368 -0.175"], "the reactants' complex": ["O 1.734 -0.597 1.215", "Si 0.191 -1.186 1.322", "O -0.485 -0.783 2.760", "O 0.310 -2.826 1.322", "O -0.703 -0.652 0.094", "Al -0.580 0.041 -1.507", "O 0.668 -0.902 -2.341", "O -2.064 -0.099 -2.443", "O -0.147 1.743 -1.220", "F -0.540 1.775 2.834", "O -1.998 2.585 0.766", "O 1.027 -3.365 -1.289", "O 1.385 2.108 1.049", "H 1.768 0.390 1.136", "H -0.554 0.217 2.872", "H 0.569 -3.169 0.431", "H 0.737 -0.832 -3.303", "H -2.796 0.482 -2.196", "H -0.077 2.338 -1.979", "H -1.502 2.284 1.569", "H -1.401 2.344 0.025", "H 0.921 -2.471 -1.720", "H 1.973 -3.563 -1.353", "H 0.877 2.069 0.202", "H 0.688 2.069 1.755"], "saddle 1": ["O -1.199 1.390 -2.185", "Si -1.897 1.003 -0.749", "O -2.688 -0.440 -0.826", "O -3.024 2.202 -0.582", "O -0.832 0.957 0.453", "Al 0.402 -0.151 1.088", "O 1.687 1.089 1.419", "O 1.229 -1.116 -0.177", "O 0.194 -0.805 2.725", "F -1.226 -1.852 0.695", "O 1.388 0.592 -2.286", "O 2.399 2.593 -0.637", "O -0.204 -4.216 1.017", "H -0.253 1.095 -2.288", "H -2.206 -1.113 -0.255", "H -3.693 2.076 0.106", "H 2.475 0.762 1.874", "H 0.693 -1.881 -0.430", "H -0.465 -1.513 2.721", "H 1.356 -0.101 -1.571", "H 1.796 1.361 -1.823", "H 1.821 3.369 -0.623", "H 2.133 2.053 0.170", "H -0.601 -3.309 0.895", "H 0.715 -4.045 1.267"], "intermediate 1": ["O -2.124 -2.522 -1.522", "Si -0.894 -1.523 -0.988", "O -0.503 -1.779 0.539", "O 0.378 -1.867 -2.019", "O -1.420 -0.018 -1.305", "Al -1.074 1.625 -0.836", "O 0.610 1.880 -0.366", "O 1.129 1.019 2.327", "O -2.205 2.023 0.464", "F -1.326 2.640 -2.203", "O 2.038 -1.304 1.078", "O -1.472 -0.003 2.266", "O 2.279 0.087 -1.421", "H -2.060 -3.447 -1.246", "H 1.689 0.828 -1.093", "H 1.130 -1.241 -1.918", "H 0.810 1.685 0.574", "H 1.074 -1.528 0.873", "H -2.120 2.894 0.876", "H 0.195 0.720 2.434", "H 2.912 0.491 -2.031", "H 1.570 0.215 1.962", "H -1.827 0.721 1.700", "H -1.147 -0.694 1.608", "H 2.358 -0.901 0.248"], "saddle 2": ["O -1.132 2.044 -0.771", "Si -0.457 1.637 0.685", "O 0.212 3.077 1.163", "O -1.631 1.273 1.799", "O 0.532 0.396 0.530", "Al -0.950 -1.696 -0.363", "O -1.759 -1.335 1.182", "O 0.684 -2.342 -0.299", "O -1.272 -0.507 -1.662", "F -1.835 -3.091 -0.926", "O 1.350 -0.777 2.747", "O 0.989 0.071 -3.160", "O 2.648 0.591 -0.963", "H -1.278 1.206 -1.279", "H 0.577 3.109 2.059", "H -1.821 0.299 1.729", "H -2.561 -1.851 1.342", "H 1.022 -0.332 1.906", "H -1.987 -0.762 -2.262", "H 0.734 -1.511 2.885", "H 1.644 0.283 -2.458", "H 0.173 -0.151 -2.651", "H 1.316 -1.684 0.023", "H 1.834 0.551 -0.357", "H 2.967 1.503 -0.899"], "the products' complex": ["O 0.110 3.861 1.088", "Si 0.083 2.308 0.474", "O -1.238 1.712 1.269", "O -0.285 2.513 -1.134", "O 1.421 1.484 0.701", "Al -1.245 -2.058 0.054", "O -1.811 -0.907 1.262", "O 0.500 -2.300 0.178", "O -1.633 -1.422 -1.541", "F -2.016 -3.577 0.301", "O 1.441 -0.664 2.302", "O 0.127 0.300 -2.699", "O 2.160 -0.400 -0.998", "H 0.830 4.424 0.773", "H -1.408 0.732 1.229", "H -0.146 1.730 -1.723", "H -1.699 -1.165 2.188", "H 1.424 0.179 1.765", "H -2.544 -1.137 -1.697", "H 1.130 -1.333 1.657", "H 0.949 0.038 -2.214", "H -0.552 -0.323 -2.331", "H 0.838 -3.202 0.101", "H 1.925 0.356 -0.377", "H 1.637 -1.149 -0.628"]}, "run_times": ["search by a learned potential (OrbMol-v2) plus a model of solvation (25 atoms): 772 s on 32 vCPUs (AMD EPYC).", "convergence of saddles, with the descents to their ends, by B3LYP-D4 in C-PCM water, in PySCF, 4 runs (25 atoms): 545 to 744 s each on 8 vCPUs (AMD EPYC, Intel Xeon).", "relaxation of the lowest candidates by B3LYP-D4 in C-PCM water, in PySCF, 4 runs (15 to 25 atoms): 170 to 560 s each on 8 vCPUs (AMD EPYC, Intel Xeon).", "search by a learned potential (OrbMol-v2) plus a model of solvation, 5 runs (10 to 25 atoms): 97 to 1,245 s each on 16 vCPUs (AMD EPYC, Intel Xeon).", "vibrations by B3LYP-D4 in C-PCM water, in PySCF, 6 runs (15 to 25 atoms): 213 to 1,232 s each on 16 vCPUs (AMD EPYC, Intel Xeon).", "def2-TZVPD single points in PySCF, in four functionals in SMD water, and in ωB97M-V also in C-PCM and a vacuum, 12 runs (2 to 25 atoms): 11 to 1,292 s each on 4 vCPUs (AMD EPYC, Intel Xeon).", "relaxation of the lowest candidates by B3LYP-D4 in C-PCM water, in PySCF, 4 runs (2 to 10 atoms): 12 to 149 s each on 4 vCPUs (AMD EPYC, Intel Xeon).", "vibrations by B3LYP-D4 in C-PCM water, in PySCF, 4 runs (2 to 10 atoms): 7 to 75 s each on 4 vCPUs (AMD EPYC, Intel Xeon).", "search by a learned potential (OrbMol-v2) plus a model of solvation, 3 runs (2 to 9 atoms): 11 to 208 s each on 4 vCPUs (AMD EPYC, Intel Xeon)."]}